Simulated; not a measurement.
{"formula": "Mo2SeS3", "space_group": "P3m1", "property": "point defect", "of": {"defect": "Nb on Mo's site", "site": ["Mo", "1a", 0, 0, 0]}, "method": {"name": "DD-RSH-CAM supercell at one k-point, with the atoms held where r²SCAN+rVV10 left them after a search in PBEsol, and corrected for its size", "program": "VASP 6.6.1, with our DFT code for the band gap and the permittivities, and pydefect 0.10.1 for the correction", "known_error": "Four deep acceptors' levels were 0.4 to 1.2 eV deeper than measured."}, "notes": ["Where Nb has a partly filled d or f shell, its levels are less sure, since its structures and spins are r²SCAN's, and a hybrid too can misplace such a shell.", "Only the nearest neighbours are listed, so longer bonds may be left out."], "caution": "Some of these results are doubtful; see the notes after them.", "structure": {"cell": {"a": 3.205, "c": 12.595}, "sites": [["Mo", "1a", 0, 0, 0], ["Mo", "1b", "1/3", "2/3", 0.4899], ["Se", "1a", 0, 0, 0.6252], ["S", "1a", 0, 0, 0.3682], ["S", "1b", "1/3", "2/3", 0.1228], ["S", "1b", "1/3", "2/3", 0.8773]], "relaxed_in": "r²SCAN+rVV10", "starting_structure": "a calculated one from the Materials Project"}, "values": {"host_band_gap_eV": 1.2, "stable_charges": [0, -1], "transition_levels": [{"charges": "0/-1", "above_valence_band_eV": null, "below_conduction_band_eV": null}]}, "ground_state": {"method": "r²SCAN+rVV10", "program": "our DFT code", "energy_above_hull_meV_per_atom": 7, "magnetic_order": "none"}, "notes_on_the_results": {"notes": ["Charges from +1 to −1 were calculated, in a supercell of 54 atoms whose images lie 9.6 Å apart. There, at one mean-value k-point, away from Γ, VASP relaxed nine defect structures with PBEsol, and then, with r²SCAN+rVV10, the best at each charge that the defect held. A relaxation stops, often at its first step in the second functional, once it is predicted to gain under 4 meV more in the first or 8 meV in the second, and that gain is counted. One that runs out of steps may have up to 50 meV left. The size correction (after Kumagai and Oba) uses a static permittivity of 6.1 to 15.4 by axis. Of two sites it is on the one that is lowest at a charge of +1, by 0.31 eV in PBEsol. Its other charges were started only there, and on another site its levels may differ.", "VASP then ran DD-RSH-CAM on two of the defect's structures and on the perfect cell, with the atoms held. Those are the states that were stable in r²SCAN or might become so, and the hybrid hasn't tested any other charge. The valence-band top is the perfect cell's highest level, moved by r²SCAN's step from its k-point to the true top, and the gap of 1.2 eV is DD-RSH-CAM's by our DFT code. DD-RSH-CAM's share of exact exchange falls from 100% at short range to 8% at long range, which is the inverse of the crystal's electronic permittivity, and is half way between at 0.3 Å. Where a band edge is made of d levels whose shell isn't full, DD-RSH-CAM's gap can be far too wide: by 1 to 3 eV in the monoxides from MnO to NiO (Liu et al., 2020, J. Phys.: Condens. Matter 32, 015502). In our tests it is 0.7 eV too wide in TiO₂, whose shell is empty, and in LiCoO₂, whose cobalt has no moment, it is 6.5 eV where HSE06 gives 4.2.", "A carrier is widely spread in the hybrid. In so small a cell its exchange with itself and the size correction then make its level too deep, so that isn't settled. In our tests such acceptors came out 0.15 to 0.35 eV deeper than measured.", "As the Fermi level rises through the gap, the defect's charge goes from 0 to −1. (0/−1) isn't settled, and came out 0.22 eV above the valence-band top and 0.98 eV below the conduction-band bottom. No positive state was found to be stable in the gap.", "Counting from the valence-band top, the study from r²SCAN+rVV10's energies, in HSE06's gap of 1.2 eV, has (0/−1) shallow, about 0.087 eV from the valence-band top by a hydrogen-like model.", "At a charge of 0, with one unpaired electron and 62% of the atoms' spin on six Mo and one Nb, it has 6 S at 2.46 Å, where Mo had 6 S at 2.41 Å. At a charge of −1, it has 6 S at 2.46 Å, where Mo had 6 S at 2.41 Å.", "At a charge of 0 a carrier has a wide orbital, which in so small a cell gains up to 0.16 eV too much by exchange with itself, so it may be bound that much less.", "The remaining notes are on the crystal's structure and ground state.", "An estimate puts this formula's other structure higher. It rests on a stored DFT result in our DFT code's r²SCAN, shifted by a fit to the scale of our DFT code's r²SCAN+rVV10. Only the shift depends on a structure that a learned potential relaxed.", "At its size, the gap in r²SCAN+rVV10 is typically 20 to 40% too narrow, by our tests, and can be under half the real one."]}, "run_times": {"this_property": ["Our DFT code, r²SCAN DFPT permittivity and Born charges with their ground state (6 atoms, 225 k-points, 225-point k-mesh for the density and further k-points of its own for the field's response): 22 s on 4 vCPUs (AMD EPYC 9R45).", "Our DFT code, RPA@r²SCAN dielectric matrix at one q-point with its ground state (6 atoms, 9 k-points, 1,006 empty bands, 150 eV screening cutoff): 18 s on 16 vCPUs (AMD EPYC).", "Our DFT code, DD-RSH-CAM single point, 2 runs (6 atoms, 225 k-points): 43 to 56 s each on 16 vCPUs (AMD EPYC).", "Our DFT code, DD-RSH-CAM's screened stand-in single point with band energies (6 atoms, 225 k-points, bands at 1 k-point): 61 s on 16 vCPUs (AMD EPYC).", "Our DFT code, r²SCAN single point, 2 runs (6 atoms): 5 s (98 k-points) and 9 s (432 k-points) on 4 vCPUs (Intel Xeon).", "Our DFT code, r²SCAN single point with band energies, 3 runs (6 atoms, 225 k-points): from 6 s (bands at 4 k-points) to 17 s (bands at 179 k-points) on 4 vCPUs, summing to 31 s.", "Our DFT code, HSE06 single point with band energies (6 atoms, 225 k-points, bands at 2 k-points): 55 s on 16 vCPUs (AMD EPYC).", "Our DFT code, HSE06 single point (6 atoms, 225 k-points): 40 s on 16 vCPUs (AMD EPYC).", "Our DFT code, r²SCAN DFPT Γ-point phonons, permittivity and Born charges with their ground state (6 atoms, 225 k-points, 225-point k-mesh for the density and further k-points of its own for the field's response): 19 s on 16 vCPUs (AMD EPYC).", "pydefect, finite-size charge corrections, 9 runs: 2 to 3 s each on 4 vCPUs (AMD EPYC), summing to 20 s.", "Its runs, timed or not, include those on the perfect crystal, and the semilocal search for the defect's structures."]}}